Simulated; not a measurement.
{"material": "GaN/In₀.₁₂₅Al₀.₃₇₅Ga₀.₅N on GaN(10−10)", "family": "junctions of wurtzite nitrides and oxides", "design": {"substrate": "GaN", "face": "10-10", "first": "GaN", "second": "In0.125Al0.375Ga0.5N"}, "junction": "GaN/In₀.₁₂₅Al₀.₃₇₅Ga₀.₅N on GaN(10−10)", "substrate": "GaN", "face": "10-10", "method": "VASP 6.6.1, with our DFT code for larger cells. Each layer is strained to the substrate's lattice and relaxed in r²SCAN+rVV10. Its band edges are HSE06's, plus the shift that spin–orbit coupling gives the valence edge in r²SCAN. A superlattice of the two, relaxed in r²SCAN, lines them up. An alloy's conduction edge is the centre of its lowest unfolded valley. For the second layer, our DFT code then relaxed the small cell and several random ones of 256 atoms in r²SCAN+rVV10, under the same strain, and calculated their levels in HSE06. The random cells' mean edges take the place of the small cell's. They are lined up with that cell by the mean potential at their atoms. The two programs' energies are matched at the small cell's highest filled and lowest empty levels, and our DFT code's unfolded weights are scaled to match VASP's in the small cell. The superlattice, the spin–orbit shift and the structures that are shown are the small cell's.", "check_against_measurements": {"summary": "Against ten measured wurtzite junctions, all with GaN or ZnO as one side, changes in the barrier for holes were worse than predicting none. That comes from ScAlN on GaN, which missed a second-hand value (Jin et al., 2020, as quoted by Lonergan et al., 2026) by 0.79 eV. Our DFT code gives the same barrier within 0.01, and the cause is unchecked. Scandium was left out of these rules after that was seen. The other nine missed by 0.07 on average, where their measured barriers average only 0.11 and none is over 0.25, so they miss the bar too. Of four barriers for electrons, two came out at about half the measured value, and one at over twice it. Larger barriers are unchecked, and the gaps weren't scored.", "properties": {"barrier for electrons": {"bar": "missed, with only four measured junctions against the six needed, which were 0.18 eV off on barriers that average 0.33", "least_change_taken_as_resolved": "0.35 eV"}, "barrier for holes": {"bar": "missed, with an error in a change of 0.25 eV, or 0.09 without one junction with scandium, where predicting no change has 0.17 and the bar is half of that", "least_change_taken_as_resolved": "0.35 eV"}}, "failed": {"barrier for holes, counting one junction with scandium, which was then left out of the family": "an error in a change of 0.25 eV, against a bar of 0.09 and 0.17 for predicting no change"}}, "limits": "The atoms are at rest and the interfaces abrupt. Each layer is taken as coherent and uniform, whether or not it could be grown so. This method's gaps are mostly too small, by up to about 0.3 eV in cubic III–V compounds, 0.5 in cubic II–VI ones and 0.9 in ZnO, so it can close a narrow gap that is really open. In the second layer, the small cell lines indium up in a chain, which tends to lift and split its top valence levels. That is why the edges are from larger cells. The splitting and the structures that are shown, the superlattice's too, have the chain, and aren't the random alloy's. The random cells' standard errors are only from the scatter between them, and their edges aren't known to have converged with their size. In the second layer, the highest level of some random cells is a tail state with little of Γ's weight, and their band itself lies lower. The check against measurements was made without the larger cells, so it doesn't test that step.", "definition": "A barrier is the step in energy that a carrier meets in passing from the first layer into the second, as the mean of the superlattice's two interfaces. For electrons it is the second layer's conduction edge less the first's, and for holes the first layer's valence edge less the second's.", "barriers_eV": {"HSE06": {"electrons": 0.023, "holes": 0.158}, "HSE06 with spin–orbit coupling": {"electrons": 0.023, "holes": 0.159}}, "alignment_as_calculated": "of type I, with both carriers in the first layer, though its smaller barrier is near enough to zero for the method's error to change the type", "first_layer": {"material": "GaN", "cell": "four atoms", "unstrained_a_by_Vegards_law_A": 3.182, "mean_strain_in_plane_percent": 0.0, "strain_along_growth_axis_percent": -0.0, "mean_tensile_stress_in_plane_GPa": 0.0, "mean_bond_lengths_A": {"Ga–N": 1.947}, "band_gap_eV": {"HSE06": 3.224, "HSE06 with spin–orbit coupling": 3.222}, "HSE06_valleys_above_conduction_edge_eV": {"Γ": [-0.0], "U": [2.18, 2.18, 2.18], "K": [3.11], "M": [3.15, 3.15, 3.15]}, "r2SCAN_splitting_of_top_two_valence_bands_eV": 0.004, "structure_before_relaxing": {"cell_A": [[5.181, 0.0, 0.0], [0.0, 3.182, 0.0], [0.0, -1.591, 2.756]], "symbols": ["Ga", "N", "Ga", "N"], "positions_A": [[1.295, 0.0, 1.837], [3.238, 0.0, 1.837], [3.886, 1.591, 0.919], [0.648, 1.591, 0.919]]}, "structure_after_relaxing": {"cell_A": [[5.181, 0.0, 0.0], [0.0, 3.182, 0.0], [0.0, -1.591, 2.756]], "symbols": ["Ga", "N", "Ga", "N"], "positions_A": [[1.291, 0.0, 1.837], [3.243, 0.0, 1.837], [3.881, 1.591, 0.919], [0.652, 1.591, 0.919]]}}, "second_layer": {"material": "In0.125Al0.375Ga0.5N", "cell": "one special quasirandom structure of 32 atoms, and 12 random cells of 256 for its edges", "unstrained_a_by_Vegards_law_A": 3.197, "mean_strain_in_plane_percent": -0.12, "strain_along_growth_axis_percent": 0.05, "mean_tensile_stress_in_plane_GPa": -1.0, "mean_bond_lengths_A": {"Al–N": 1.905, "Ga–N": 1.953, "In–N": 2.092}, "band_gap_eV": {"HSE06": 3.405, "HSE06 with spin–orbit coupling": 3.404}, "standard_errors_of_the_random_cells_mean_eV": {"valence_edge": 0.016, "conduction_edge": 0.005, "gap": 0.02}, "small_cells_HSE06_valleys_above_its_own_conduction_edge_eV": {"Γ": [0.0], "U": [1.98, 1.97, 1.95], "K": [2.65], "M": [2.88, 2.85, 2.77]}, "small_cells_r2SCAN_splitting_of_top_two_valence_bands_by_strain_and_its_low_symmetry_eV": 0.211, "small_cells_own_highest_level_above_the_valence_edge_eV": 0.152, "structure_before_relaxing": {"cell_A": [[10.362, 0.0, 0.0], [0.0, 6.364, 0.0], [0.0, -3.182, 5.541]], "symbols": ["Al", "N", "Ga", "N", "Al", "N", "Ga", "N", "Ga", "N", "Ga", "N", "Ga", "N", "Ga", "N", "In", "N", "Ga", "N", "In", "N", "Ga", "N", "Al", "N", "Al", "N", "Al", "N", "Al", "N"], "positions_A": [[1.295, 0.0, 1.847], [3.238, 0.0, 1.847], [3.886, 1.591, 0.924], [0.648, 1.591, 0.924], [1.295, -1.591, 4.618], [3.238, -1.591, 4.618], [3.886, 0.0, 3.694], [0.648, 0.0, 3.694], [1.295, 3.182, 1.847], [3.238, 3.182, 1.847], [3.886, 4.773, 0.924], [0.648, 4.773, 0.924], [1.295, 1.591, 4.618], [3.238, 1.591, 4.618], [3.886, 3.182, 3.694], [0.648, 3.182, 3.694], [6.476, 0.0, 1.847], [8.419, 0.0, 1.847], [9.067, 1.591, 0.924], [5.829, 1.591, 0.924], [6.476, -1.591, 4.618], [8.419, -1.591, 4.618], [9.067, 0.0, 3.694], [5.829, 0.0, 3.694], [6.476, 3.182, 1.847], [8.419, 3.182, 1.847], [9.067, 4.773, 0.924], [5.829, 4.773, 0.924], [6.476, 1.591, 4.618], [8.419, 1.591, 4.618], [9.067, 3.182, 3.694], [5.829, 3.182, 3.694]]}, "structure_after_relaxing": {"cell_A": [[10.362, 0.0, 0.0], [0.0, 6.364, 0.0], [0.0, -3.182, 5.54]], "symbols": ["Al", "N", "Ga", "N", "Al", "N", "Ga", "N", "Ga", "N", "Ga", "N", "Ga", "N", "Ga", "N", "In", "N", "Ga", "N", "In", "N", "Ga", "N", "Al", "N", "Al", "N", "Al", "N", "Al", "N"], "positions_A": [[1.275, -0.019, 1.836], [3.182, -0.022, 1.836], [3.797, 1.599, 0.927], [0.739, 1.56, 0.902], [1.275, -1.61, 4.606], [3.182, -1.613, 4.606], [3.797, 0.008, 3.697], [0.739, -0.031, 3.672], [1.274, 3.191, 1.853], [3.206, 3.196, 1.857], [3.868, 4.756, 0.912], [0.613, 4.791, 0.931], [1.274, 1.6, 4.623], [3.206, 1.605, 4.627], [3.868, 3.165, 3.682], [0.613, 3.2, 3.701], [6.49, 0.008, 1.856], [8.614, -0.026, 1.834], [9.153, 1.612, 0.935], [5.718, 1.731, 1.004], [6.49, -1.583, 4.626], [8.614, -1.617, 4.604], [9.153, 0.021, 3.705], [5.718, 0.14, 3.774], [6.463, 3.183, 1.847], [8.413, 3.215, 1.868], [9.079, 4.758, 0.914], [5.831, 4.652, 0.848], [6.463, 1.592, 4.617], [8.413, 1.624, 4.638], [9.079, 3.167, 3.684], [5.831, 3.061, 3.618]]}}, "superlattice_before_relaxing": {"cell_A": [[10.362, 0.0, 0.0], [0.0, 6.364, 0.0], [0.0, 0.0, 22.103]], "symbols": ["Ga", "N", "Ga", "N", "Ga", "N", "Ga", "N", "Ga", "N", "Ga", "N", "Ga", "N", "Ga", "N", "Ga", "N", "Ga", "N", "Ga", "N", "Ga", "N", "Ga", "N", "Ga", "N", "Ga", "N", "Ga", "N", "Ga", "N", "Ga", "N", "Ga", "N", "Ga", "N", "Ga", "N", "Ga", "N", "Ga", "N", "Ga", "N", "Ga", "N", "Ga", "N", "Ga", "N", "Ga", "N", "Ga", "N", "Ga", "N", "Ga", "N", "Ga", "N", "Al", "N", "Ga", "N", "Al", "N", "Ga", "N", "Ga", "N", "Ga", "N", "Ga", "N", "Ga", "N", "In", "N", "Ga", "N", "In", "N", "Ga", "N", "Al", "N", "Al", "N", "Al", "N", "Al", "N", "Al", "N", "Ga", "N", "Al", "N", "Ga", "N", "Ga", "N", "Ga", "N", "Ga", "N", "Ga", "N", "In", "N", "Ga", "N", "In", "N", "Ga", "N", "Al", "N", "Al", "N", "Al", "N", "Al", "N"], "positions_A": [[1.291, 0.0, 1.837], [3.243, -0.0, 1.837], [3.881, 1.591, 0.919], [0.652, 1.591, 0.919], [1.291, 4.773, 4.593], [3.243, 4.773, 4.593], [3.881, 6.364, 3.674], [0.652, 0.0, 3.674], [1.291, 3.182, 7.348], [3.243, 3.182, 7.348], [3.881, 4.773, 6.43], [0.652, 4.773, 6.43], [1.291, 1.591, 10.104], [3.243, 1.591, 10.104], [3.881, 3.182, 9.185], [0.652, 3.182, 9.186], [1.291, 3.182, 1.837], [3.243, 3.182, 1.837], [3.881, 4.773, 0.919], [0.652, 4.773, 0.919], [1.291, 1.591, 4.593], [3.243, 1.591, 4.593], [3.881, 3.182, 3.674], [0.652, 3.182, 3.674], [1.291, 0.0, 7.348], [3.243, -0.0, 7.348], [3.881, 1.591, 6.43], [0.652, 1.591, 6.43], [1.291, 4.773, 10.104], [3.243, 4.773, 10.104], [3.881, 6.364, 9.185], [0.652, -0.0, 9.186], [6.472, 0.0, 1.837], [8.424, -0.0, 1.837], [9.062, 1.591, 0.919], [5.833, 1.591, 0.919], [6.472, 4.773, 4.593], [8.424, 4.773, 4.593], [9.062, 6.364, 3.674], [5.833, 0.0, 3.674], [6.472, 3.182, 7.348], [8.424, 3.182, 7.348], [9.062, 4.773, 6.43], [5.833, 4.773, 6.43], [6.472, 1.591, 10.104], [8.424, 1.591, 10.104], [9.062, 3.182, 9.185], [5.833, 3.182, 9.186], [6.472, 3.182, 1.837], [8.424, 3.182, 1.837], [9.062, 4.773, 0.919], [5.833, 4.773, 0.919], [6.472, 1.591, 4.593], [8.424, 1.591, 4.593], [9.062, 3.182, 3.674], [5.833, 3.182, 3.674], [6.472, 0.0, 7.348], [8.424, -0.0, 7.348], [9.062, 1.591, 6.43], [5.833, 1.591, 6.43], [6.472, 4.773, 10.104], [8.424, 4.773, 10.104], [9.062, 6.364, 9.185], [5.833, -0.0, 9.186], [1.275, 6.345, 12.858], [3.182, 6.342, 12.859], [3.797, 1.599, 11.95], [0.739, 1.56, 11.925], [1.275, 4.754, 15.628], [3.182, 4.751, 15.629], [3.797, 0.008, 14.72], [0.739, 6.333, 14.695], [1.274, 3.191, 12.876], [3.206, 3.196, 12.879], [3.868, 4.756, 11.934], [0.613, 4.791, 11.954], [1.274, 1.6, 15.646], [3.206, 1.605, 15.649], [3.868, 3.165, 14.704], [0.613, 3.2, 14.724], [6.49, 0.008, 12.879], [8.614, 6.338, 12.857], [9.153, 1.612, 11.957], [5.718, 1.731, 12.027], [6.49, 4.781, 15.649], [8.614, 4.747, 15.627], [9.153, 0.021, 14.727], [5.718, 0.14, 14.797], [6.463, 3.183, 12.869], [8.413, 3.215, 12.89], [9.079, 4.758, 11.936], [5.831, 4.652, 11.871], [6.463, 1.592, 15.639], [8.413, 1.624, 15.66], [9.079, 3.167, 14.706], [5.831, 3.061, 14.641], [1.275, 3.163, 18.398], [3.182, 3.16, 18.399], [3.797, 4.781, 17.49], [0.739, 4.742, 17.465], [1.275, 1.572, 21.168], [3.182, 1.569, 21.169], [3.797, 3.19, 20.26], [0.739, 3.151, 20.235], [1.274, 0.009, 18.416], [3.206, 0.014, 18.419], [3.868, 1.574, 17.474], [0.613, 1.609, 17.494], [1.274, 4.782, 21.186], [3.206, 4.787, 21.19], [3.868, 6.347, 20.244], [0.613, 0.018, 20.264], [6.49, 3.19, 18.419], [8.614, 3.156, 18.397], [9.153, 4.794, 17.497], [5.718, 4.913, 17.567], [6.49, 1.599, 21.189], [8.614, 1.565, 21.167], [9.153, 3.203, 20.267], [5.718, 3.322, 20.337], [6.463, 0.001, 18.409], [8.413, 0.033, 18.43], [9.079, 1.576, 17.476], [5.831, 1.47, 17.411], [6.463, 4.774, 21.179], [8.413, 4.806, 21.2], [9.079, 6.349, 20.246], [5.831, 6.243, 20.181]]}, "superlattice_after_relaxing": {"cell_A": [[10.362, 0.0, 0.0], [0.0, 6.364, 0.0], [0.0, 0.0, 22.103]], "symbols": ["Ga", "N", "Ga", "N", "Ga", "N", "Ga", "N", "Ga", "N", "Ga", "N", "Ga", "N", "Ga", "N", "Ga", "N", "Ga", "N", "Ga", "N", "Ga", "N", "Ga", "N", "Ga", "N", "Ga", "N", "Ga", "N", "Ga", "N", "Ga", "N", "Ga", "N", "Ga", "N", "Ga", "N", "Ga", "N", "Ga", "N", "Ga", "N", "Ga", "N", "Ga", "N", "Ga", "N", "Ga", "N", "Ga", "N", "Ga", "N", "Ga", "N", "Ga", "N", "Al", "N", "Ga", "N", "Al", "N", "Ga", "N", "Ga", "N", "Ga", "N", "Ga", "N", "Ga", "N", "In", "N", "Ga", "N", "In", "N", "Ga", "N", "Al", "N", "Al", "N", "Al", "N", "Al", "N", "Al", "N", "Ga", "N", "Al", "N", "Ga", "N", "Ga", "N", "Ga", "N", "Ga", "N", "Ga", "N", "In", "N", "Ga", "N", "In", "N", "Ga", "N", "Al", "N", "Al", "N", "Al", "N", "Al", "N"], "positions_A": [[1.285, -0.005, 1.819], [3.231, -0.013, 1.846], [3.828, 1.592, 0.935], [0.702, 1.595, 0.859], [1.286, 4.775, 4.59], [3.235, 4.776, 4.599], [3.875, 6.364, 3.68], [0.65, 0.004, 3.662], [1.287, 3.183, 7.359], [3.236, 3.183, 7.348], [3.876, 4.775, 6.435], [0.652, 4.775, 6.433], [1.289, 1.589, 10.124], [3.235, 1.593, 10.096], [3.878, 3.184, 9.182], [0.649, 3.181, 9.204], [1.288, 3.193, 1.815], [3.236, 3.206, 1.836], [3.891, 4.784, 0.905], [0.627, 4.775, 0.889], [1.288, 1.595, 4.589], [3.24, 1.596, 4.592], [3.878, 3.19, 3.675], [0.649, 3.184, 3.659], [1.289, 0.001, 7.36], [3.242, 0.002, 7.355], [3.878, 1.593, 6.432], [0.651, 1.592, 6.432], [1.281, 4.773, 10.133], [3.232, 4.769, 10.106], [3.879, 6.361, 9.194], [0.648, -0.002, 9.201], [6.468, -0.003, 1.894], [8.426, 0.011, 1.827], [9.116, 1.592, 0.912], [5.76, 1.595, 1.105], [6.474, 4.779, 4.621], [8.427, 4.777, 4.596], [9.063, 6.368, 3.672], [5.828, -0.008, 3.715], [6.473, 3.186, 7.329], [8.427, 3.187, 7.363], [9.065, 4.777, 6.438], [5.828, 4.781, 6.442], [6.468, 1.616, 10.065], [8.427, 1.595, 10.13], [9.061, 3.189, 9.207], [5.831, 3.189, 9.141], [6.463, 3.216, 1.867], [8.424, 3.184, 1.812], [9.039, 4.784, 0.876], [5.863, 4.807, 0.883], [6.468, 1.596, 4.599], [8.423, 1.596, 4.595], [9.06, 3.187, 3.664], [5.832, 3.204, 3.702], [6.47, 0.001, 7.359], [8.424, -0.001, 7.371], [9.062, 1.592, 6.44], [5.832, 1.589, 6.433], [6.476, 4.743, 10.097], [8.444, 4.768, 10.189], [9.059, 6.356, 9.218], [5.838, -0.008, 9.2], [1.28, 6.35, 12.878], [3.192, 6.359, 12.852], [3.851, 1.604, 11.937], [0.69, 1.559, 11.985], [1.283, 4.752, 15.633], [3.193, 4.747, 15.624], [3.809, 0.007, 14.715], [0.742, 6.328, 14.707], [1.276, 3.183, 12.896], [3.211, 3.176, 12.878], [3.853, 4.751, 11.947], [0.634, 4.793, 11.982], [1.278, 1.596, 15.649], [3.21, 1.599, 15.649], [3.872, 3.155, 14.701], [0.617, 3.2, 14.739], [6.487, 0.018, 12.818], [8.606, 6.328, 12.868], [9.103, 1.611, 11.963], [5.793, 1.734, 11.853], [6.485, 4.763, 15.619], [8.609, 4.739, 15.624], [9.151, 0.013, 14.729], [5.733, 0.136, 14.758], [6.476, 3.157, 12.835], [8.414, 3.215, 12.911], [9.099, 4.749, 11.977], [5.795, 4.627, 11.906], [6.47, 1.581, 15.626], [8.416, 1.618, 15.655], [9.082, 3.161, 14.714], [5.832, 3.031, 14.606], [1.282, 3.162, 18.389], [3.193, 3.159, 18.402], [3.809, 4.779, 17.487], [0.74, 4.739, 17.462], [1.275, 1.576, 21.149], [3.188, 1.568, 21.179], [3.8, 3.189, 20.268], [0.741, 3.151, 20.217], [1.276, 0.008, 18.403], [3.208, 0.013, 18.411], [3.874, 1.573, 17.471], [0.615, 1.61, 17.491], [1.28, 4.785, 21.155], [3.213, 4.794, 21.185], [3.87, 6.353, 20.235], [0.614, 0.023, 20.248], [6.482, 3.181, 18.452], [8.606, 3.148, 18.38], [9.149, 4.785, 17.488], [5.732, 4.899, 17.555], [6.487, 1.57, 21.246], [8.604, 1.559, 21.139], [9.151, 3.194, 20.244], [5.722, 3.31, 20.396], [6.468, 0.0, 18.394], [8.416, 0.033, 18.405], [9.079, 1.574, 17.464], [5.836, 1.472, 17.402], [6.461, 4.803, 21.183], [8.391, 4.81, 21.112], [9.078, 6.356, 20.211], [5.828, 6.253, 20.164]]}, "run_times": ["r²SCAN+rVV10 relaxation of the 32-atom cell in our DFT code (32 atoms): 21 s on 16 vCPUs (Intel Xeon).", "HSE06 levels of the 32-atom cell in our DFT code (32 atoms): 25 s on 16 vCPUs (AMD EPYC).", "r²SCAN+rVV10 relaxation of a random cell of 256 atoms in our DFT code, 12 runs (256 atoms): 116 to 319 s each on 32 vCPUs (AMD EPYC, Intel Xeon).", "HSE06 levels of a random cell of 256 atoms in our DFT code, 6 runs (256 atoms): 118 to 157 s each on 32 vCPUs (AMD EPYC, Intel Xeon).", "HSE06 levels of a random cell of 256 atoms in our DFT code, 6 runs (256 atoms): 17 to 23 s each on one H100."]}